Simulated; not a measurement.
{"formula": "ScMg3", "space_group": "P6_3/mmc", "property": "relaxed structure and formation energy", "method": {"name": "r²SCAN", "program": "dft", "known_error": "On alloys and other crystals with few anions or none in our tests, it missed measured formation enthalpies by 0.05 eV per atom and volumes by 1.5% on average. Its competing phases and elements may have used any of our builds. Put on one zero, their energies agreed within 0.13 meV per atom in nine of ten, but about one magnetic run in fifty ended in another state."}, "notes": ["A learned potential took the relaxation's first steps, and DFT finished it. No distortion of lower symmetry was looked for, except any that an order of spins or orbitals brings, so the crystal may be unstable against one.", "The hull is built from a list of measured and predicted phases of these elements, in the same method. Most of those were relaxed by a learned potential and then loosely by DFT, which in a few left the potential's cell as it was.", "In our tests the cohesive energies of 22 transition metals missed by 0.4 eV per atom on average, and a compound carries its elements' errors in proportion.", "The states at the Fermi level are averaged over about 0.1 eV.", "The formation energy is relative to hcp Sc (ferromagnetic in r²SCAN, unlike the real metal; the moments lower that metal by about 40 meV per Sc atom) and hcp Mg.", "The relaxed crystal is itself among the listed phases, one from the Materials Project."], "structure": {"cell": {"a": 6.433, "c": 5.092}, "sites": [["Sc", "2c", "1/3", "2/3", 0.25], ["Mg", "6h", 0.8336, 0.6672, 0.25]], "relaxed_in": "r²SCAN", "before_relaxation": {"source": "a calculated one from the Alexandria database", "space_group": "Cmcm", "cell": {"a": 6.961, "b": 10.564, "c": 5.004}, "sites": [["Sc", "4c", 0, 0.1321, 0.25], ["Mg", "4c", 0, 0.6679, 0.25], ["Mg", "8g", 0.2275, 0.3991, 0.25]]}}, "values": {"formation_energy_eV_per_atom": -0.032, "energy_above_hull_meV_per_atom": 0, "cohesive_energy_eV_per_atom": 2.32, "band_gap_eV": 0.0, "states_at_fermi_level_per_eV_per_atom": 0.95, "unenhanced_sommerfeld_coefficient_mJ_per_K2_per_mol_of_atoms": 2.25, "density_g_per_cm3": 2.15, "volume_Å3_per_atom": 22.81, "magnetic_order": "none", "dimensions_of_bonding": 3, "is_polar": false, "nearest_neighbours_Å": {"Mg–Mg": 3.15, "Sc–Mg": 3.15}, "neighbours": {"Sc": "12 Mg (6 at 3.15 and 6 at 3.22 Å) [anticuboctahedron]", "Mg": "8 Mg (4 at 3.15, 2 at 3.21 and 2 at 3.22 Å) and 4 Sc (2 at 3.15 and 2 at 3.22 Å) [anticuboctahedron]"}, "lowest_mixture_of_other_formulas": [{"formula": "Sc3Mg5", "space_group": "Cmmm", "share_of_atoms": 0.5, "formation_energy_eV_per_atom": -0.033, "structure_is_from": "Alexandria"}, {"formula": "ScMg7", "space_group": "I4/mmm", "share_of_atoms": 0.5, "formation_energy_eV_per_atom": -0.017, "structure_is_from": "Alexandria"}], "energy_above_that_mixture_meV_per_atom": -7}, "notes_on_the_results": {"notes": ["The crystal's relaxation began in space group Cmcm with 8 atoms in the primitive cell, and ended within 0.03 Å of the higher symmetry of space group P6_3/mmc.", "Another structure of this formula, one built by analogy with a form of LuMg₃, in space group Fm-3m, is level with the crystal, and has nearly the same volume.", "No lower state came from starting with parallel or opposed spins."]}, "run_times": {"relaxation_and_ground_state": ["The learned potential PET-MAD, first guess at the structure, which DFT may not use (8 atoms): 10 s on 4 vCPUs (AMD EPYC).", "r²SCAN single point, 7 runs (8 atoms): from 11 s (192 k-points, light settings) to 23 s (192 k-points, spin-polarised, light settings) on 4 vCPUs (Intel Xeon), summing to 1.8 min.", "r²SCAN single point, 3 runs (16 atoms, spin-polarised, light settings): from 11 s to 15 s (both of those: 96 k-points) on 16 vCPUs (Intel Xeon), summing to 38 s.", "r²SCAN relaxation, 3 runs (8 atoms): from 10 s (216 k-points, 4 steps) to 19 s (216 k-points, 8 steps) on 16 vCPUs (Intel Xeon), summing to 44 s.", "r²SCAN single point with band energies (8 atoms, 252 k-points, bands at 202 k-points): 16 s on 16 vCPUs (Intel Xeon).", "Together these used 34 vCPU-minutes."]}}